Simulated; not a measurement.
{"series": "the step X–H → bare X + H on a nearby anion (X is the site's own atom), at the dangling bonds in a stack of amorphous Al₂O₃ on monolayer WSe₂", "what_changes": "the site", "about": "These values are gathered from the members' own records, and the series may have further members that aren't given here. A pair of members is compared in the methods that have both. The methods disagree on it if two put it in opposite orders, each by more than any stated margin, and it's otherwise too close to tell if one is within that margin. Signs are counted likewise. A percentage is null where the mean size is within the margin. Agreement between methods doesn't show that they're right.", "quantities": [{"quantity": "the barrier from the start, in eV", "methods_and_checks": ["Plane-wave PAW DFT, with waves that fade out about a cutoff of 510 eV and end at 561, the one k-point (¼, ¼, ¼) and 0.01 eV of Gaussian smearing. A learned potential proposed each route, and r²SCAN and HSE06 each relaxed its ends and its elastic band, unless a member's note says otherwise. The other hybrids are single points on HSE06's path, and the other functionals on r²SCAN's. Each member has its own lowest route, so the partner atoms can differ, as well as what the series changes. A route has a start and an end. Each is this route's own local minimum, with the reactants or the products side by side, and their lowest form can lie well under it. In this stack r²SCAN has rVV10 and HSE06 has D3(BJ), and the others have no dispersion. Against 10 measured activation energies of H₂'s reaction with dangling bonds and of the H's loss, with zero-point terms, HSE06 was 0.35 eV off on average (16% of their size). That missed our marks, but beat predicting no change between like cases. The others' mean misses were: HISS 0.36 eV (17%), r²SCAN 0.39 eV (18%). At the Si and Ge of a channel, its barriers counted from H₂ in the gas were on average 0.33 eV too low (21%), and its energies to free an H atom 0.48 eV too high (18%). Some of the measured barriers count from H₂ dissolved in the oxide, which could move that first error by 0.1 eV (6%) either way. Those are all in Si, SiGe, SiC or SiO₂, and no other material's, passivant's or step's energy was checked."], "members": [{"member": "a dangling bond on O, backed by one Al and one H, at H217, 0.9 Å into the amorphous Al₂O₃ from interface 2, monolayer WSe₂ over amorphous Al₂O₃", "HSE06": 0.96, "HISS": 0.96, "r²SCAN": 0.94, "RPBE": 0.9}, {"member": "a dangling bond on O, backed by one Al, at H220, 1.1 Å into the amorphous Al₂O₃ from interface 2, monolayer WSe₂ over amorphous Al₂O₃", "note": "The two paths differ in whether Al68–O122 changes, so some of the functionals' spread may come from that.", "HSE06": 1.01, "HISS": 1.05, "r²SCAN": 0.93, "RPBE": 0.81}, {"member": "a dangling bond on O, backed by two Al, at H213, 1.3 Å into the amorphous Al₂O₃ from interface 1, monolayer WSe₂ under amorphous Al₂O₃", "note": "In HSE06 and r²SCAN an atom over 5 Å away moves by over 0.4 Å between the ends, so the energies may include a change in the stack itself.", "HSE06": 0.58, "HISS": 0.61, "r²SCAN": 0.57, "RPBE": 0.57}], "agreement": {"margin": 0.05, "all methods": {"on_each_member's_sign": {"agree": 3, "disagree": 0}, "on_each_pair's_order": {"agree": 2, "disagree": 1}}, "HISS against HSE06": {"on_each_member's_sign": {"agree": 3, "disagree": 0}, "on_each_pair's_order": {"agree": 2, "disagree": 0, "too_close_to_tell": 1}, "mean_difference": 0.0233, "mean_absolute_difference_as_percent_of_the_mean_size": 2.7, "mean_absolute_difference_in_changes_between_members_as_percent_of_their_mean_size": 9.3}, "r²SCAN against HSE06": {"on_each_member's_sign": {"agree": 3, "disagree": 0}, "on_each_pair's_order": {"agree": 2, "disagree": 0, "too_close_to_tell": 1}, "mean_difference": -0.0367, "mean_absolute_difference_as_percent_of_the_mean_size": 4.3, "mean_absolute_difference_in_changes_between_members_as_percent_of_their_mean_size": 16.3}, "RPBE against HSE06": {"on_each_member's_sign": {"agree": 3, "disagree": 0}, "on_each_pair's_order": {"agree": 2, "disagree": 0, "too_close_to_tell": 1}, "mean_difference": -0.09, "mean_absolute_difference_as_percent_of_the_mean_size": 10.6, "mean_absolute_difference_in_changes_between_members_as_percent_of_their_mean_size": 44.2}}}, {"quantity": "the reverse barrier, in eV", "methods_and_checks": ["Plane-wave PAW DFT, with waves that fade out about a cutoff of 510 eV and end at 561, the one k-point (¼, ¼, ¼) and 0.01 eV of Gaussian smearing. A learned potential proposed each route, and r²SCAN and HSE06 each relaxed its ends and its elastic band, unless a member's note says otherwise. The other hybrids are single points on HSE06's path, and the other functionals on r²SCAN's. Each member has its own lowest route, so the partner atoms can differ, as well as what the series changes. A route has a start and an end. Each is this route's own local minimum, with the reactants or the products side by side, and their lowest form can lie well under it. In this stack r²SCAN has rVV10 and HSE06 has D3(BJ), and the others have no dispersion. Against 10 measured activation energies of H₂'s reaction with dangling bonds and of the H's loss, with zero-point terms, HSE06 was 0.35 eV off on average (16% of their size). That missed our marks, but beat predicting no change between like cases. The others' mean misses were: HISS 0.36 eV (17%), r²SCAN 0.39 eV (18%). At the Si and Ge of a channel, its barriers counted from H₂ in the gas were on average 0.33 eV too low (21%), and its energies to free an H atom 0.48 eV too high (18%). Some of the measured barriers count from H₂ dissolved in the oxide, which could move that first error by 0.1 eV (6%) either way. Those are all in Si, SiGe, SiC or SiO₂, and no other material's, passivant's or step's energy was checked."], "members": [{"member": "a dangling bond on O, backed by one Al and one H, at H217, 0.9 Å into the amorphous Al₂O₃ from interface 2, monolayer WSe₂ over amorphous Al₂O₃", "HSE06": 0.13, "HISS": 0.2, "r²SCAN": 0.1, "RPBE": 0.04}, {"member": "a dangling bond on O, backed by one Al, at H220, 1.1 Å into the amorphous Al₂O₃ from interface 2, monolayer WSe₂ over amorphous Al₂O₃", "note": "The two paths differ in whether Al68–O122 changes, so some of the functionals' spread may come from that.", "HSE06": 0.15, "HISS": 0.22, "r²SCAN": 0.13, "RPBE": 0.11}, {"member": "a dangling bond on O, backed by two Al, at H213, 1.3 Å into the amorphous Al₂O₃ from interface 1, monolayer WSe₂ under amorphous Al₂O₃", "note": "In HSE06 and r²SCAN an atom over 5 Å away moves by over 0.4 Å between the ends, so the energies may include a change in the stack itself.", "HSE06": 0.5, "HISS": 0.51, "r²SCAN": 0.49, "RPBE": 0.45}], "agreement": {"margin": 0.05, "all methods": {"on_each_member's_sign": {"agree": 2, "disagree": 0, "too_close_to_tell": 1}, "on_each_pair's_order": {"agree": 2, "disagree": 0, "too_close_to_tell": 1}}, "HISS against HSE06": {"on_each_member's_sign": {"agree": 3, "disagree": 0}, "on_each_pair's_order": {"agree": 2, "disagree": 0, "too_close_to_tell": 1}, "mean_difference": 0.05, "mean_absolute_difference_as_percent_of_the_mean_size": 19.2, "mean_absolute_difference_in_changes_between_members_as_percent_of_their_mean_size": 16.2}, "r²SCAN against HSE06": {"on_each_member's_sign": {"agree": 3, "disagree": 0}, "on_each_pair's_order": {"agree": 2, "disagree": 0, "too_close_to_tell": 1}, "mean_difference": -0.02, "mean_absolute_difference_as_percent_of_the_mean_size": 7.7, "mean_absolute_difference_in_changes_between_members_as_percent_of_their_mean_size": 5.4}, "RPBE against HSE06": {"on_each_member's_sign": {"agree": 2, "disagree": 0, "too_close_to_tell": 1}, "on_each_pair's_order": {"agree": 2, "disagree": 0, "too_close_to_tell": 1}, "mean_difference": -0.06, "mean_absolute_difference_as_percent_of_the_mean_size": 23.1, "mean_absolute_difference_in_changes_between_members_as_percent_of_their_mean_size": 13.5}}}, {"quantity": "the reaction energy, in eV", "methods_and_checks": ["Plane-wave PAW DFT, with waves that fade out about a cutoff of 510 eV and end at 561, the one k-point (¼, ¼, ¼) and 0.01 eV of Gaussian smearing. A learned potential proposed each route, and r²SCAN and HSE06 each relaxed its ends and its elastic band, unless a member's note says otherwise. The other hybrids are single points on HSE06's path, and the other functionals on r²SCAN's. Each member has its own lowest route, so the partner atoms can differ, as well as what the series changes. A route has a start and an end. Each is this route's own local minimum, with the reactants or the products side by side, and their lowest form can lie well under it. In this stack r²SCAN has rVV10 and HSE06 has D3(BJ), and the others have no dispersion. Against 10 measured activation energies of H₂'s reaction with dangling bonds and of the H's loss, with zero-point terms, HSE06 was 0.35 eV off on average (16% of their size). That missed our marks, but beat predicting no change between like cases. The others' mean misses were: HISS 0.36 eV (17%), r²SCAN 0.39 eV (18%). At the Si and Ge of a channel, its barriers counted from H₂ in the gas were on average 0.33 eV too low (21%), and its energies to free an H atom 0.48 eV too high (18%). Some of the measured barriers count from H₂ dissolved in the oxide, which could move that first error by 0.1 eV (6%) either way. Those are all in Si, SiGe, SiC or SiO₂, and no other material's, passivant's or step's energy was checked."], "members": [{"member": "a dangling bond on O, backed by one Al and one H, at H217, 0.9 Å into the amorphous Al₂O₃ from interface 2, monolayer WSe₂ over amorphous Al₂O₃", "HSE06": 0.83, "HISS": 0.76, "r²SCAN": 0.84, "RPBE": 0.86}, {"member": "a dangling bond on O, backed by one Al, at H220, 1.1 Å into the amorphous Al₂O₃ from interface 2, monolayer WSe₂ over amorphous Al₂O₃", "note": "The two paths differ in whether Al68–O122 changes, so some of the functionals' spread may come from that.", "HSE06": 0.86, "HISS": 0.83, "r²SCAN": 0.8, "RPBE": 0.7}, {"member": "a dangling bond on O, backed by two Al, at H213, 1.3 Å into the amorphous Al₂O₃ from interface 1, monolayer WSe₂ under amorphous Al₂O₃", "note": "In HSE06 and r²SCAN an atom over 5 Å away moves by over 0.4 Å between the ends, so the energies may include a change in the stack itself.", "HSE06": 0.08, "HISS": 0.1, "r²SCAN": 0.08, "RPBE": 0.12}], "agreement": {"margin": 0.05, "all methods": {"on_each_member's_sign": {"agree": 3, "disagree": 0}, "on_each_pair's_order": {"agree": 2, "disagree": 1}}, "HISS against HSE06": {"on_each_member's_sign": {"agree": 3, "disagree": 0}, "on_each_pair's_order": {"agree": 2, "disagree": 0, "too_close_to_tell": 1}, "mean_difference": -0.0267, "mean_absolute_difference_as_percent_of_the_mean_size": 6.8, "mean_absolute_difference_in_changes_between_members_as_percent_of_their_mean_size": 11.5}, "r²SCAN against HSE06": {"on_each_member's_sign": {"agree": 3, "disagree": 0}, "on_each_pair's_order": {"agree": 2, "disagree": 0, "too_close_to_tell": 1}, "mean_difference": -0.0167, "mean_absolute_difference_as_percent_of_the_mean_size": 4.0, "mean_absolute_difference_in_changes_between_members_as_percent_of_their_mean_size": 9.0}, "RPBE against HSE06": {"on_each_member's_sign": {"agree": 3, "disagree": 0}, "on_each_pair's_order": {"agree": 2, "disagree": 0, "too_close_to_tell": 1}, "mean_difference": -0.03, "mean_absolute_difference_as_percent_of_the_mean_size": 13.0, "mean_absolute_difference_in_changes_between_members_as_percent_of_their_mean_size": 25.6}}}, {"quantity": "the top's height over the separated reactants, with the site neutral, any molecule in the gas and any carrier at the band edge of monolayer WSe₂, in eV", "methods_and_checks": ["Plane-wave PAW DFT, with waves that fade out about a cutoff of 510 eV and end at 561, the one k-point (¼, ¼, ¼) and 0.01 eV of Gaussian smearing. A learned potential proposed each route, and r²SCAN and HSE06 each relaxed its ends and its elastic band, unless a member's note says otherwise. The other hybrids are single points on HSE06's path, and the other functionals on r²SCAN's. Each member has its own lowest route, so the partner atoms can differ, as well as what the series changes. A route has a start and an end. Each is this route's own local minimum, with the reactants or the products side by side, and their lowest form can lie well under it. In this stack r²SCAN has rVV10 and HSE06 has D3(BJ), and the others have no dispersion. Against 10 measured activation energies of H₂'s reaction with dangling bonds and of the H's loss, with zero-point terms, HSE06 was 0.35 eV off on average (16% of their size). That missed our marks, but beat predicting no change between like cases. The others' mean misses were: HISS 0.36 eV (17%), r²SCAN 0.39 eV (18%). At the Si and Ge of a channel, its barriers counted from H₂ in the gas were on average 0.33 eV too low (21%), and its energies to free an H atom 0.48 eV too high (18%). Some of the measured barriers count from H₂ dissolved in the oxide, which could move that first error by 0.1 eV (6%) either way. Those are all in Si, SiGe, SiC or SiO₂, and no other material's, passivant's or step's energy was checked."], "members": [{"member": "a dangling bond on O, backed by one Al and one H, at H217, 0.9 Å into the amorphous Al₂O₃ from interface 2, monolayer WSe₂ over amorphous Al₂O₃", "HSE06": 0.96, "HISS": 0.96, "r²SCAN": 0.94, "RPBE": 0.91}, {"member": "a dangling bond on O, backed by one Al, at H220, 1.1 Å into the amorphous Al₂O₃ from interface 2, monolayer WSe₂ over amorphous Al₂O₃", "note": "The two paths differ in whether Al68–O122 changes, so some of the functionals' spread may come from that.", "HSE06": 1.17, "HISS": 1.21, "r²SCAN": 1.11, "RPBE": 1.05}, {"member": "a dangling bond on O, backed by two Al, at H213, 1.3 Å into the amorphous Al₂O₃ from interface 1, monolayer WSe₂ under amorphous Al₂O₃", "note": "In HSE06 and r²SCAN an atom over 5 Å away moves by over 0.4 Å between the ends, so the energies may include a change in the stack itself.", "HSE06": 0.58, "HISS": 0.61, "r²SCAN": 0.57, "RPBE": 0.57}], "agreement": {"margin": 0.05, "all methods": {"on_each_member's_sign": {"agree": 3, "disagree": 0}, "on_each_pair's_order": {"agree": 3, "disagree": 0}}, "HISS against HSE06": {"on_each_member's_sign": {"agree": 3, "disagree": 0}, "on_each_pair's_order": {"agree": 3, "disagree": 0}, "mean_difference": 0.0233, "mean_absolute_difference_as_percent_of_the_mean_size": 2.6, "mean_absolute_difference_in_changes_between_members_as_percent_of_their_mean_size": 6.8}, "r²SCAN against HSE06": {"on_each_member's_sign": {"agree": 3, "disagree": 0}, "on_each_pair's_order": {"agree": 3, "disagree": 0}, "mean_difference": -0.03, "mean_absolute_difference_as_percent_of_the_mean_size": 3.3, "mean_absolute_difference_in_changes_between_members_as_percent_of_their_mean_size": 8.5}, "RPBE against HSE06": {"on_each_member's_sign": {"agree": 3, "disagree": 0}, "on_each_pair's_order": {"agree": 3, "disagree": 0}, "mean_difference": -0.06, "mean_absolute_difference_as_percent_of_the_mean_size": 6.6, "mean_absolute_difference_in_changes_between_members_as_percent_of_their_mean_size": 18.6}}}]}